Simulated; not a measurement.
{"formula": "Zn4OS3", "space_group": "P-43m", "property": "surface energy and band edges", "of": {"face": "(3 3 1)", "terminations": ["Zn, with Zn at 0.32 Å, 2 S (out of OS3) at 0.48 Å and Zn at 1.19 Å beneath it as cut", "OS (out of OS3), with 2 Zn at 0.27 Å and OS3 at 1.19 Å beneath it as cut"]}, "method": {"name": "r²SCAN on a slab", "program": "dft"}, "notes": ["The cut isn't flat, but goes round some atoms.", "The cut breaks 7.7 Zn–S (2.32 Å) and 2.6 Zn–O (2.04 Å) bonds per nm², for the two new faces together.", "The slab's two sides differ, so its energy and stress are their means, and any pair of numbers is in the order of the terminations.", "The slab is bare and stoichiometric. A learned potential (PET-OMat) chose its cut.", "The remaining notes are on the crystal's structure and ground state.", "The gap of an oxide of Zn, Cd, In or tetravalent Sn in r²SCAN is often half the real one."], "caution": "Some of these results are doubtful; see the notes after them.", "structure": {"cell": {"a": 5.178}, "sites": [["Zn", "4e", 0.2276, 0.2276, 0.2276], ["O", "1a", 0, 0, 0], ["S", "3c", 0, 0.5, 0.5]], "relaxed_in": "r²SCAN", "starting_structure": "a calculated one from the Open Quantum Materials Database", "slab": {"atoms": 112, "thickness_A": 16.6, "surface_cell": {"a": 7.32, "b": 16.37, "gamma": 77.1}}}, "values": {"mean_surface_energy_J_per_m2": null, "ionisation_energy_eV": null, "electron_affinity_eV": null}, "ground_state": {"method": "r²SCAN", "program": "dft", "energy_above_hull_meV_per_atom": 79, "magnetic_order": "none"}, "notes_on_the_results": {"notes": ["As cut, the slab seems to have an electric field inside, from a polar cut or from charge that passes between its sides, and it wasn't relaxed. Another termination of this face needn't have one. Such a field tilts a slab's levels, and makes its energy depend on its thickness. So its figures are unreliable, and none is given as a value."], "on_the_method": {"known_error": "None applies, since it gives no value."}}, "run_times": {"this_property": ["The learned potential PET-OMat, first guess at the structure, which DFT may not use (8 atoms): 10 s on 4 vCPUs (Intel Xeon).", "The learned potential PET-OMat, screening and relaxations of candidate slabs, 4 runs (at most 128 atoms): from 39 s (1 face) to 4.7 min (9 faces) on 16 vCPUs (AMD EPYC), summing to 8.2 min.", "r²SCAN single point, 10 runs: from 14 s (40 atoms, 12 k-points, cell with vacuum) to 6.4 min (112 atoms, 32 k-points, cell with vacuum) on 16 vCPUs, summing to 27 min.", "r²SCAN single point, 10 runs: from 6 s (8 atoms, 80 k-points) to 35 s (32 atoms, 16 k-points, cell with vacuum) on 4 vCPUs, summing to 3.2 min.", "r²SCAN relaxation in a fixed cell, 2 runs (24 atoms, cell with vacuum): 19 s (12 k-points, 4 steps) and 48 s (16 k-points, 5 steps) on 4 vCPUs.", "r²SCAN relaxation in a fixed cell, 2 runs (cell with vacuum, 5 steps): 17 s (32 atoms, 16 k-points) and 27 s (40 atoms, 12 k-points) on 16 vCPUs (AMD EPYC).", "r²SCAN single point with band energies, 2 runs (cell with vacuum): 27 s (32 atoms, 16 k-points, bands at 24 k-points) and 46 s (40 atoms, 12 k-points, bands at 22 k-points) on 16 vCPUs (AMD EPYC).", "r²SCAN single point with band energies, 2 runs (8 atoms, bands at 1 k-point): 5 s (5×5×5 k-mesh) and 6 s (54 k-points) on 4 vCPUs (AMD EPYC).", "HSE06 single point with band energies (8 atoms, 5×5×5 k-mesh, bands at 2 k-points): 15 s on 16 vCPUs (AMD EPYC).", "HSE06 single point, 2 runs (24 atoms, cell with vacuum): 22 s (9 k-points) and 30 s (6 k-points) on 16 vCPUs (AMD EPYC).", "Together these used 10 vCPU-hours.", "These runs were for 5 cuts of its faces together."]}}